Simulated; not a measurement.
{"formula": "CuMg2V2O8", "space_group": "P2_1/c", "property": "infrared spectrum", "method": {"name": "r²SCAN, from the harmonic vibrations at Γ and the Born charges, with those charges from Berry phases, and with the electronic permittivity in HSE06", "program": "dft", "known_error": "In our tests of r²SCAN on 200 measured infrared and Raman lines of 41 crystals, half of the frequencies were within 1.6% and nine in ten within 7%, soft ones worst, but no intensity was compared with a measurement; none of those tests was on a magnet."}, "notes": ["In our tests HSE06's electronic permittivity was 5% below the measured one in MnO, and 7 to 25% below PBEsol+U's in four oxides.", "By symmetry, the optical modes are 18Ag + 18Bg, seen in Raman spectra alone; and 20Au + 19Bu, seen in infrared spectra alone.", "Only a few kinds of bond are examined in naming a mode's motion, so it may also stretch others.", "The lines are at their harmonic, transverse frequencies. Stability away from Γ wasn't calculated. Intensities are areas, averaged over directions and for a mole of the formula as it's written. A relative one has the largest as 100, and is null where symmetry forbids the line. Brackets give the direction of the field that is absorbed. Only the main shares of the kinetic energy are given.", "The remaining notes are on the crystal's structure and ground state.", "r²SCAN can choose the wrong magnetic order, or give one to a crystal that really has none."], "caution": "Some of these results are doubtful; see the notes after them.", "values": {"infrared_active_lines": 39, "strongest_line_cm-1": 652, "its_intensity_km_per_mol": 2016, "total_intensity_km_per_mol": 10447, "highest_polar_longitudinal_frequency_cm-1": 982, "lines": [{"frequency_cm-1": 117, "symmetry": "Au (∥ b)", "relative_intensity": 0, "raman_active": false, "kinetic_energy": "Cu 95%"}, {"frequency_cm-1": 129, "symmetry": "Bu (⊥ b)", "relative_intensity": 1, "raman_active": false, "kinetic_energy": "Cu 72%"}, {"frequency_cm-1": 133, "symmetry": "Ag", "relative_intensity": null, "raman_active": true, "kinetic_energy": "O 38%, V 37%, Mg 25%"}, {"frequency_cm-1": 142, "symmetry": "Ag", "relative_intensity": null, "raman_active": true, "kinetic_energy": "V 45%, O 44%", "motion": "shifts VO₄ groups"}, {"frequency_cm-1": 151, "symmetry": "Bg", "relative_intensity": null, "raman_active": true, "kinetic_energy": "V 47%, O 46%", "motion": "shifts VO₄ groups"}, {"frequency_cm-1": 155, "symmetry": "Au (∥ b)", "relative_intensity": 0, "raman_active": false, "kinetic_energy": "V 36%, O 32%, Cu 28%", "motion": "shifts VO₄ groups"}, {"frequency_cm-1": 167, "symmetry": "Au (∥ b)", "relative_intensity": 0, "raman_active": false, "kinetic_energy": "O 38%, Cu 35%"}, {"frequency_cm-1": 172, "symmetry": "Ag", "relative_intensity": null, "raman_active": true, "kinetic_energy": "O 56%, Mg 38%"}, {"frequency_cm-1": 177, "symmetry": "Bu (⊥ b)", "relative_intensity": 2, "raman_active": false, "kinetic_energy": "Cu 37%, O 32%, Mg 22%"}, {"frequency_cm-1": 190, "symmetry": "Bg", "relative_intensity": null, "raman_active": true, "kinetic_energy": "O 58%, V 23%, Mg 19%"}, {"frequency_cm-1": 194, "symmetry": "Au (∥ b)", "relative_intensity": 0, "raman_active": false, "kinetic_energy": "O 41%, V 34%, Mg 19%", "motion": "shifts VO₄ groups"}, {"frequency_cm-1": 194, "symmetry": "Bu (⊥ b)", "relative_intensity": 4, "raman_active": false, "kinetic_energy": "O 61%, V 24%"}, {"frequency_cm-1": 202, "symmetry": "Bu (⊥ b)", "relative_intensity": 1, "raman_active": false, "kinetic_energy": "Cu 53%, O 22%"}, {"frequency_cm-1": 205, "symmetry": "Ag", "relative_intensity": null, "raman_active": true, "kinetic_energy": "V 49%, O 47%", "motion": "shifts VO₄ groups"}, {"frequency_cm-1": 209, "symmetry": "Bg", "relative_intensity": null, "raman_active": true, "kinetic_energy": "O 56%, Mg 25%, V 20%"}, {"frequency_cm-1": 221, "symmetry": "Bg", "relative_intensity": null, "raman_active": true, "kinetic_energy": "V 52%, O 38%", "motion": "shifts VO₄ groups"}, {"frequency_cm-1": 224, "symmetry": "Ag", "relative_intensity": null, "raman_active": true, "kinetic_energy": "Mg 64%, O 30%"}, {"frequency_cm-1": 229, "symmetry": "Au (∥ b)", "relative_intensity": 2, "raman_active": false, "kinetic_energy": "O 46%, Cu 46%"}, {"frequency_cm-1": 230, "symmetry": "Bu (⊥ b)", "relative_intensity": 9, "raman_active": false, "kinetic_energy": "O 37%, Mg 33%, V 20%"}, {"frequency_cm-1": 244, "symmetry": "Au (∥ b)", "relative_intensity": 0, "raman_active": false, "kinetic_energy": "O 47%, Mg 36%"}, {"frequency_cm-1": 249, "symmetry": "Bg", "relative_intensity": null, "raman_active": true, "kinetic_energy": "O 80%"}, {"frequency_cm-1": 251, "symmetry": "Ag", "relative_intensity": null, "raman_active": true, "kinetic_energy": "O 92%", "motion": "turns VO₄ groups"}, {"frequency_cm-1": 262, "symmetry": "Bu (⊥ b)", "relative_intensity": 2, "raman_active": false, "kinetic_energy": "O 33%, Cu 29%, Mg 26%"}, {"frequency_cm-1": 265, "symmetry": "Bg", "relative_intensity": null, "raman_active": true, "kinetic_energy": "O 85%", "motion": "turns VO₄ groups"}, {"frequency_cm-1": 277, "symmetry": "Ag", "relative_intensity": null, "raman_active": true, "kinetic_energy": "O 68%, V 18%"}, {"frequency_cm-1": 282, "symmetry": "Bu (⊥ b)", "relative_intensity": 9, "raman_active": false, "kinetic_energy": "O 57%, Cu 22%"}, {"frequency_cm-1": 288, "symmetry": "Au (∥ b)", "relative_intensity": 0, "raman_active": false, "kinetic_energy": "O 62%, V 27%", "motion": "bends VO₄ groups"}, {"frequency_cm-1": 292, "symmetry": "Bg", "relative_intensity": null, "raman_active": true, "kinetic_energy": "Mg 47%, O 45%", "motion": "stretches Mg–O"}, {"frequency_cm-1": 305, "symmetry": "Au (∥ b)", "relative_intensity": 2, "raman_active": false, "kinetic_energy": "O 73%"}, {"frequency_cm-1": 308, "symmetry": "Bu (⊥ b)", "relative_intensity": 14, "raman_active": false, "kinetic_energy": "O 72%, Mg 17%", "motion": "stretches Mg–O"}, {"frequency_cm-1": 313, "symmetry": "Ag", "relative_intensity": null, "raman_active": true, "kinetic_energy": "O 73%, Mg 22%", "motion": "stretches Mg–O"}, {"frequency_cm-1": 319, "symmetry": "Bg", "relative_intensity": null, "raman_active": true, "kinetic_energy": "Mg 51%, O 35%"}, {"frequency_cm-1": 326, "symmetry": "Au (∥ b)", "relative_intensity": 1, "raman_active": false, "kinetic_energy": "O 52%, Mg 34%", "motion": "stretches Mg–O"}, {"frequency_cm-1": 330, "symmetry": "Bu (⊥ b)", "relative_intensity": 14, "raman_active": false, "kinetic_energy": "O 74%, Mg 15%", "motion": "bends VO₄ groups"}, {"frequency_cm-1": 332, "symmetry": "Au (∥ b)", "relative_intensity": 5, "raman_active": false, "kinetic_energy": "O 57%, Mg 27%", "motion": "bends VO₄ groups"}, {"frequency_cm-1": 346, "symmetry": "Bu (⊥ b)", "relative_intensity": 6, "raman_active": false, "kinetic_energy": "O 70%, Mg 18%"}, {"frequency_cm-1": 351, "symmetry": "Ag", "relative_intensity": null, "raman_active": true, "kinetic_energy": "O 87%", "motion": "bends VO₄ groups"}, {"frequency_cm-1": 361, "symmetry": "Ag", "relative_intensity": null, "raman_active": true, "kinetic_energy": "O 71%, Mg 22%", "motion": "bends VO₄ groups"}, {"frequency_cm-1": 370, "symmetry": "Bg", "relative_intensity": null, "raman_active": true, "kinetic_energy": "O 81%", "motion": "stretches Mg–O"}, {"frequency_cm-1": 371, "symmetry": "Au (∥ b)", "relative_intensity": 22, "raman_active": false, "kinetic_energy": "O 51%, Mg 27%"}, {"frequency_cm-1": 374, "symmetry": "Bu (⊥ b)", "relative_intensity": 24, "raman_active": false, "kinetic_energy": "O 46%, Mg 42%", "motion": "stretches Mg–O"}, {"frequency_cm-1": 380, "symmetry": "Ag", "relative_intensity": null, "raman_active": true, "kinetic_energy": "O 52%, Mg 40%", "motion": "stretches Mg–O"}, {"frequency_cm-1": 388, "symmetry": "Au (∥ b)", "relative_intensity": 1, "raman_active": false, "kinetic_energy": "Mg 54%, O 40%", "motion": "stretches Mg–O"}, {"frequency_cm-1": 389, "symmetry": "Bu (⊥ b)", "relative_intensity": 1, "raman_active": false, "kinetic_energy": "O 70%, Mg 20%", "motion": "bends VO₄ groups"}, {"frequency_cm-1": 401, "symmetry": "Bg", "relative_intensity": null, "raman_active": true, "kinetic_energy": "Mg 60%, O 38%", "motion": "stretches Mg–O"}, {"frequency_cm-1": 411, "symmetry": "Au (∥ b)", "relative_intensity": 10, "raman_active": false, "kinetic_energy": "O 71%, Mg 20%", "motion": "stretches Mg–O"}, {"frequency_cm-1": 413, "symmetry": "Bg", "relative_intensity": null, "raman_active": true, "kinetic_energy": "O 72%, Mg 24%", "motion": "bends VO₄ groups"}, {"frequency_cm-1": 413, "symmetry": "Ag", "relative_intensity": null, "raman_active": true, "kinetic_energy": "O 86%", "motion": "bends VO₄ groups"}, {"frequency_cm-1": 427, "symmetry": "Au (∥ b)", "relative_intensity": 2, "raman_active": false, "kinetic_energy": "O 76%, Mg 17%", "motion": "bends VO₄ groups"}, {"frequency_cm-1": 435, "symmetry": "Bu (⊥ b)", "relative_intensity": 6, "raman_active": false, "kinetic_energy": "O 87%", "motion": "bends VO₄ groups"}, {"frequency_cm-1": 447, "symmetry": "Bg", "relative_intensity": null, "raman_active": true, "kinetic_energy": "O 85%", "motion": "bends VO₄ groups"}, {"frequency_cm-1": 450, "symmetry": "Ag", "relative_intensity": null, "raman_active": true, "kinetic_energy": "O 70%, Mg 28%", "motion": "stretches Mg–O"}, {"frequency_cm-1": 458, "symmetry": "Bu (⊥ b)", "relative_intensity": 13, "raman_active": false, "kinetic_energy": "O 71%, Mg 25%", "motion": "bends VO₄ groups"}, {"frequency_cm-1": 476, "symmetry": "Bg", "relative_intensity": null, "raman_active": true, "kinetic_energy": "O 91%", "motion": "bends VO₄ groups"}, {"frequency_cm-1": 478, "symmetry": "Bg", "relative_intensity": null, "raman_active": true, "kinetic_energy": "O 88%", "motion": "bends VO₄ groups"}, {"frequency_cm-1": 487, "symmetry": "Ag", "relative_intensity": null, "raman_active": true, "kinetic_energy": "O 91%", "motion": "bends VO₄ groups"}, {"frequency_cm-1": 489, "symmetry": "Au (∥ b)", "relative_intensity": 0, "raman_active": false, "kinetic_energy": "O 91%", "motion": "bends VO₄ groups"}, {"frequency_cm-1": 494, "symmetry": "Bu (⊥ b)", "relative_intensity": 2, "raman_active": false, "kinetic_energy": "O 77%, Cu 16%", "motion": "bends VO₄ groups"}, {"frequency_cm-1": 495, "symmetry": "Au (∥ b)", "relative_intensity": 0, "raman_active": false, "kinetic_energy": "O 83%", "motion": "bends VO₄ groups"}, {"frequency_cm-1": 651, "symmetry": "Ag", "relative_intensity": null, "raman_active": true, "kinetic_energy": "O 65%, V 34%", "motion": "stretches V–O antisymmetrically"}, {"frequency_cm-1": 652, "symmetry": "Au (∥ b)", "relative_intensity": 100, "raman_active": false, "kinetic_energy": "O 69%, V 29%", "motion": "stretches V–O antisymmetrically"}, {"frequency_cm-1": 663, "symmetry": "Bu (⊥ b)", "relative_intensity": 50, "raman_active": false, "kinetic_energy": "O 72%, V 26%", "motion": "stretches V–O antisymmetrically"}, {"frequency_cm-1": 715, "symmetry": "Bg", "relative_intensity": null, "raman_active": true, "kinetic_energy": "O 79%, V 18%", "motion": "stretches V–O"}, {"frequency_cm-1": 794, "symmetry": "Ag", "relative_intensity": null, "raman_active": true, "kinetic_energy": "O 74%, V 26%", "motion": "stretches V–O antisymmetrically"}, {"frequency_cm-1": 802, "symmetry": "Bu (⊥ b)", "relative_intensity": 100, "raman_active": false, "kinetic_energy": "O 72%, V 28%", "motion": "stretches V–O antisymmetrically"}, {"frequency_cm-1": 809, "symmetry": "Au (∥ b)", "relative_intensity": 7, "raman_active": false, "kinetic_energy": "O 77%, V 23%", "motion": "stretches V–O"}, {"frequency_cm-1": 813, "symmetry": "Bg", "relative_intensity": null, "raman_active": true, "kinetic_energy": "O 68%, V 32%", "motion": "stretches V–O antisymmetrically"}, {"frequency_cm-1": 841, "symmetry": "Au (∥ b)", "relative_intensity": 16, "raman_active": false, "kinetic_energy": "O 74%, V 25%", "motion": "stretches V–O antisymmetrically"}, {"frequency_cm-1": 848, "symmetry": "Ag", "relative_intensity": null, "raman_active": true, "kinetic_energy": "O 69%, V 30%", "motion": "stretches V–O antisymmetrically"}, {"frequency_cm-1": 867, "symmetry": "Bu (⊥ b)", "relative_intensity": 49, "raman_active": false, "kinetic_energy": "O 85%, V 15%", "motion": "stretches V–O"}, {"frequency_cm-1": 867, "symmetry": "Bg", "relative_intensity": null, "raman_active": true, "kinetic_energy": "O 80%, V 19%", "motion": "stretches V–O"}, {"frequency_cm-1": 901, "symmetry": "Ag", "relative_intensity": null, "raman_active": true, "kinetic_energy": "O 86%", "motion": "stretches V–O"}, {"frequency_cm-1": 910, "symmetry": "Au (∥ b)", "relative_intensity": 23, "raman_active": false, "kinetic_energy": "O 80%, V 20%", "motion": "stretches V–O"}, {"frequency_cm-1": 913, "symmetry": "Bg", "relative_intensity": null, "raman_active": true, "kinetic_energy": "O 76%, V 24%", "motion": "stretches V–O"}, {"frequency_cm-1": 931, "symmetry": "Bu (⊥ b)", "relative_intensity": 20, "raman_active": false, "kinetic_energy": "O 75%, V 24%", "motion": "stretches V–O antisymmetrically"}]}, "structure": {"cell": {"a": 6.388, "b": 8.12, "c": 6.162, "beta": 115.99}, "sites": [["Cu", "2a", 0, 0, 0], ["Mg", "4e", 0.2709, 0.2492, 0.3836], ["V", "4e", 0.2425, 0.6248, 0.1375], ["O", "4e", 0.0059, 0.2385, 0.0019], ["O", "4e", 0.225, 0.5025, 0.3571], ["O", "4e", 0.2461, 0.5029, 0.923], ["O", "4e", 0.4999, 0.2295, 0.2402]], "relaxed_in": "r²SCAN", "starting_structure": "a calculated one from the Materials Project"}, "ground_state": {"method": "r²SCAN", "program": "dft", "energy_above_hull_meV_per_atom": 8, "magnetic_order": "ferromagnetic", "kind_of_order_is_decided_in_this_method": false}, "notes_on_the_results": {"notes": ["The second strongest line, at 802 cm⁻¹, is 100% as strong as the strongest, so a small error could make them change places.", "The Born charges, as means over directions and each element's atoms, are 2.20 for Cu, 2.47 for Mg, 3.77 for V and −1.84 for O. A line's dipole needn't follow from the mean Born charges, since their principal values run from 1.16 to 2.90 for Cu, from 1.98 to 2.86 for Mg and from −3.68 to −0.82 for O.", "The remaining notes are on the crystal's structure and ground state.", "The magnetic order is undecided, since the lowest states are too close to rank with confidence.", "Without a U, the gap in r²SCAN of a compound with moments on an open d shell can be several times too narrow."]}, "run_times": {"this_property": ["r²SCAN finite-difference Γ-point phonons with their ground state (26 atoms, 90 k-points, spin-polarised): 10 min on 16 vCPUs (AMD EPYC 9R45).", "r²SCAN single point with Berry-phase polarisation, 8 runs (26 atoms, 180 k-points, spin-polarised): 4 to 6 s each on one H100 GPU, summing to 43 s.", "r²SCAN single point with Berry-phase polarisation, 14 runs (26 atoms, 180 k-points, spin-polarised): 50 to 92 s each on 16 vCPUs, summing to 16 min.", "r²SCAN single point with Berry-phase polarisation, 18 runs (26 atoms, 180 k-points, spin-polarised): 2.3 to 7.6 min each on 4 vCPUs, summing to 74 min.", "HSE06 single point (26 atoms, 32 k-points, spin-polarised): 59 s on 16 vCPUs (AMD EPYC).", "HSE06 DFPT permittivity and Born charges with their ground state (26 atoms, 32 k-points, further k-points of its own for the field's response, spin-polarised): 8.6 min on 32 vCPUs (AMD EPYC).", "Together these used 17 vCPU-hours and 43 s of an H100."]}}